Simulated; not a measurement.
{"formula": "V3Ir2Pt3", "space_group": "Immm", "property": "Bader charges", "method": {"name": "r²SCAN, with Bader's analysis of the density", "program": "our DFT code", "known_error": "In our tests on over 100 crystals, our DFT code's and VASP's mean charges of an element differed by 0.01 e in the median, and by about 0.3 e at most, in perchlorates, where our DFT code's match a calculation with all the electrons."}, "notes": ["Sites are numbered by element in the order of the structure's list, and are given only where an element's atoms differ by 0.05 e or more.", "A Bader charge is not an oxidation state: in a salt it's usually smaller, and in an alloy it also counts how the atoms share the space.", "Our own script averages the atoms' charges, and gives any maximum of the density on a bond between two like atoms of a non-metal or metalloid to those atoms.", "Electrons between the atoms, as in an electride, count as an atom's unless the density has a maximum there.", "The values leave out spin–orbit coupling.", "The remaining notes are on the crystal's structure and ground state.", "r²SCAN can give a metal moments that are too large, or that the real one lacks, and can choose the wrong order.", "r²SCAN's large moments on V made several metals' volumes over 5% too large in our tests."], "values": {"mean_charges_e": {"V": 1.27, "Ir": -0.54, "Pt": -0.91}, "charges_of_unlike_sites_e": {"V1": 1.2, "V2": 1.3, "Pt1": -1.04, "Pt2": -0.84}, "mean_basin_volumes_Å3": {"V": 9.4, "Ir": 16.0, "Pt": 18.1}}, "structure": {"cell": {"a": 3.832, "b": 3.879, "c": 15.385}, "sites": [["V", "2a", 0, 0, 0], ["V", "4j", 0.5, 0, 0.3635], ["Ir", "4i", 0, 0, 0.2524], ["Pt", "2c", 0.5, 0.5, 0], ["Pt", "4j", 0.5, 0, 0.1211]], "relaxed_in": "r²SCAN", "starting_structure": "a calculated one from the Alexandria database"}, "ground_state": {"method": "r²SCAN", "program": "our DFT code", "energy_above_hull_meV_per_atom": 60, "magnetic_order": "ferrimagnetic"}, "run_times": {"this_property": ["Our DFT code, r²SCAN single point with Bader charges (16 atoms, 400 k-points, spin-polarised): 2.6 min on 16 vCPUs (AMD EPYC)."]}}